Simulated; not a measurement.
{"material": "amorphous SiO₂/largely crystalline HfO₂ with an oxide layer of 75% Ti and 25% Sr", "family": "dipole layers between amorphous silica and largely crystalline hafnia", "design": {"dopant": "Ti", "codopant": "Sr", "share": 25}, "added_cations_1e14_per_cm2": {"Sr": 1.81, "Ti": 5.44}, "method": "Learned potentials made this structure. NEP89 quenched the two films, and PET-MAD relaxed them, and then, with every mass set to 25 u, melted the middle of the stack at 5000 K, held it at 3200 K for 4.5 ps, cooled it to 1400 K in 9 ps and then to 100 K, and relaxed it. r²SCAN at 500 eV (PAW, Γ point, dipole correction) then relaxed it for up to 12 steps, towards 0.12 eV/Å. Atoms tagged 0 stayed where the potentials put them, and those tagged 2 moved as one body. The undoped stacks' and crystalline oxides' values were calculated beforehand in the DFT code, with the same PAW files. A threshold shift is the vacuum step of a blank, which is the same stack with a layer of HfO₂, less this stack's.", "check_against_measurements": "This method missed its check: for six elements, differences between mean shifts were 0.32 V off, where 0.25 was allowed and predicting no change gives 0.44. That supports a large change's direction, and not its size. The other quantities are unchecked. Measured with Sr alone, in other stacks: the most negative of five caps of unknown dose (Kirsch et al., Applied Physics Letters, 2008), whose shifts were 0.25 to 0.6 V in size (Sivasubramani et al., VLSI Symposium 2007). Measured with Ti alone, in other stacks: about +0.25 V for 1 nm of its oxide (Maeng et al., Applied Physics Letters 96, 082905, 2010).", "limits": "There is no silicon channel, gate metal or fixed charge, and the layer was put at the interface by hand. The potentials have no explicit long-range electrostatics. PET-MAD's energies favour large dipoles more than r²SCAN's do, so it probably exaggerates differences between layers. The slab's free faces can set its gap. The melt's height is fixed by an assumed volume for each oxide, which the added thickness mostly repeats.", "note": "This is one small glass. Its step scatters from glass to glass by 0.6 to 1.2 V, depending on the layer, so only the mean of many is a prediction. A state's shares are as the DFT code divides it among the atoms, and another division would give other shares.", "zero_of_the_shifts": "The blank only adds HfO₂ to HfO₂, which should shift nothing, yet its vacuum step lies 0.26 ± 0.05 V from that of the stack with no layer, for an unknown cause. So the zero of these shifts is unsure by about that much, and those from the blank were mostly more negative than the measured ones.", "threshold_shift_of_all_cells_V": {"mean": -0.443, "standard_error": 0.079, "cells": 128, "mean_from_the_stack_with_no_layer": -0.178}, "r2SCAN": {"vacuum_step_hafnia_less_silica_eV": -0.171, "slab_gap_eV": 2.211, "highest_filled_state_shares": {"Si": 0.0, "O": 0.95, "Hf": 0.04, "Sr": 0.0, "Ti": 0.0}, "lowest_empty_state_shares": {"Si": 0.02, "O": 0.21, "Hf": 0.0, "Sr": 0.0, "Ti": 0.77}, "threshold_shift_V": -1.742, "largest_force_left_eV_per_angstrom": 0.089, "dopants": {"Sr": {"effective_coordination_number": 5.71, "oxygen_bond_angstrom": 2.495, "share_of_its_oxygens_on_Si": 0.27, "share_of_its_oxygens_on_Hf": 0.82}, "Ti": {"effective_coordination_number": 4.51, "oxygen_bond_angstrom": 1.893, "share_of_its_oxygens_on_Si": 0.5, "share_of_its_oxygens_on_Hf": 0.5}}, "Si_O_Si_bridges": 40, "oxygens_on_one_Si": 16, "O_O_bonds": 0}, "structure_from_the_learned_potentials": {"cell_angstrom": [10.5, 10.5, 29.0], "elements": "Si Si O O O O Si Si O Si Si Si O O Si O O O O O Si Si Si O Si Si O O Si Si O Si O O O O O Si Si O O O O O O O O O O O Si O Si O O O Si O O O Si O O O O O O O O Si Si O O O O O O O O Hf Hf O Hf Hf O O Hf O O Hf Hf O O O Hf O O O O O O O Hf O O Hf Hf Hf Hf O O Hf Hf O O O Hf Hf O O O O O O Hf O O Hf Hf O O O O Hf O O Hf O O O Hf O Hf O Sr O Ti Ti O Ti Sr Ti O O Ti O O O O O Ti O O O O O", "tags": "0101000101110111110101010110000011101111000110111011010110100001100110101222221122222221122112121212111111122221122122211121221212122111112211111111111111111111111111", "positions_angstrom": [[0.085, 1.847, 6.315], [1.273, 6.687, 9.771], [5.733, 1.923, 8.978], [0.384, 0.887, 10.48], [9.48, 2.924, 5.684], [9.494, 8.159, 6.255], [8.336, 3.964, 6.311], [1.481, 7.989, 12.565], [6.788, 7.422, 6.025], [2.901, 4.271, 10.925], [6.812, 1.557, 10.118], [4.609, 0.166, 13.38], [6.843, 3.628, 5.736], [4.916, 9.354, 14.275], [3.723, 9.056, 10.997], [3.777, 5.029, 11.982], [3.051, 8.114, 12.16], [2.476, 9.803, 10.208], [8.656, 5.58, 6.206], [8.36, 6.303, 13.36], [0.212, 9.227, 6.606], [0.444, 2.38, 11.18], [4.4, 2.756, 8.583], [9.864, 0.496, 14.744], [8.275, 7.118, 6.687], [8.832, 7.169, 9.71], [1.824, 5.296, 10.283], [4.267, 8.167, 5.244], [3.259, 9.254, 5.994], [3.869, 7.798, 8.362], [1.657, 8.867, 5.883], [5.261, 3.991, 5.997], [8.123, 2.551, 13.025], [7.973, 6.326, 10.783], [0.984, 6.77, 13.458], [4.216, 2.88, 5.372], [5.78, 3.667, 13.786], [9.822, 9.725, 13.76], [7.294, 6.735, 12.258], [3.717, 3.5, 9.79], [1.594, 2.156, 5.766], [10.28, 0.24, 6.119], [2.362, 7.375, 8.79], [4.526, 8.206, 9.83], [3.299, 9.208, 16.216], [8.092, 7.309, 8.307], [8.284, 1.704, 9.46], [1.99, 3.002, 11.487], [6.311, 2.543, 11.299], [3.715, 9.208, 7.564], [6.536, 2.51, 12.915], [7.042, 8.332, 12.04], [5.203, 6.975, 5.923], [5.881, 6.175, 12.757], [8.313, 3.641, 7.891], [8.879, 10.134, 12.48], [7.929, 9.483, 11.371], [0.012, 2.103, 7.917], [0.915, 7.826, 10.956], [4.516, 6.73, 7.363], [3.172, 1.799, 6.043], [5.078, 5.465, 5.297], [3.427, 1.845, 7.654], [10.254, 6.497, 9.252], [10.125, 3.321, 10.123], [3.462, 0.288, 5.487], [4.916, 3.97, 7.609], [5.911, 1.109, 13.467], [6.944, 0.011, 10.623], [9.313, 2.744, 8.785], [4.338, 8.276, 15.366], [0.502, 9.185, 8.225], [0.502, 9.57, 20.039], [4.386, 4.222, 21.944], [1.91, 2.467, 23.701], [4.719, 5.972, 23.755], [9.969, 2.465, 23.756], [1.91, 5.969, 23.702], [3.038, 9.479, 19.933], [9.576, 6.135, 18.177], [3.276, 9.469, 22.228], [7.159, 9.47, 23.7], [5.864, 7.718, 23.33], [0.612, 4.214, 23.331], [4.386, 0.72, 21.944], [1.859, 7.72, 21.743], [0.612, 7.716, 23.33], [4.503, 10.198, 11.802], [8.251, 9.486, 20.134], [0.615, 0.715, 23.331], [8.527, 9.468, 22.228], [7.783, 2.918, 15.679], [5.883, 6.106, 19.153], [9.639, 0.716, 21.943], [4.415, 2.404, 18.233], [7.109, 7.715, 21.743], [1.126, 2.453, 15.128], [1.91, 9.467, 23.701], [8.397, 0.798, 18.266], [7.16, 5.971, 23.703], [0.549, 3.71, 17.95], [5.887, 4.017, 17.758], [7.074, 4.193, 19.524], [8.366, 7.816, 18.163], [3.035, 2.492, 19.967], [1.802, 7.64, 19.587], [1.813, 4.235, 19.573], [3.275, 5.971, 22.228], [5.862, 0.718, 23.331], [4.718, 9.468, 23.755], [7.157, 2.467, 23.7], [4.18, 9.464, 18.139], [9.64, 9.555, 18.607], [9.97, 5.966, 23.753], [1.859, 4.218, 21.745], [0.427, 8.019, 18.072], [8.526, 2.465, 22.229], [8.526, 5.966, 22.228], [4.716, 2.472, 23.756], [4.716, 2.35, 16.204], [5.764, 9.181, 19.462], [8.629, 4.223, 18.247], [9.636, 4.214, 21.944], [8.31, 2.522, 20.088], [3.276, 2.47, 22.228], [7.109, 0.718, 21.744], [3.238, 4.4, 17.974], [5.861, 4.22, 23.332], [9.413, 2.626, 14.491], [7.106, 4.22, 21.745], [8.271, 5.968, 20.1], [1.859, 0.72, 21.743], [9.637, 7.717, 21.941], [7.048, 7.691, 19.678], [10.094, 4.521, 14.365], [2.925, 5.908, 20.2], [6.885, 0.695, 19.551], [5.812, 2.496, 19.75], [4.388, 7.72, 21.942], [9.969, 9.466, 23.755], [1.679, 0.741, 19.636], [5.088, 5.168, 15.674], [4.658, 5.927, 17.586], [5.478, 0.634, 18.074], [1.603, 4.708, 15.969], [0.21, 2.232, 12.759], [9.738, 2.492, 18.674], [2.117, 2.529, 13.636], [10.032, 6.19, 16.256], [9.835, 6.397, 14.414], [1.57, 0.263, 15.976], [6.023, 3.477, 15.816], [3.787, 6.955, 14.554], [2.984, 3.998, 14.072], [0.721, 9.704, 9.972], [0.296, 0.779, 18.07], [3.329, 7.452, 18.238], [0.547, 5.916, 19.508], [9.532, 8.354, 14.519], [9.015, 8.742, 10.294], [4.542, 5.376, 13.709], [0.84, 9.426, 13.017], [3.219, 0.99, 13.748], [5.281, 7.793, 16.64], [0.438, 2.442, 20.044], [2.977, 0.739, 18.027]]}, "structure_after_r2SCAN": {"cell_angstrom": [10.5, 10.5, 29.0], "elements": "Si Si O O O O Si Si O Si Si Si O O Si O O O O O Si Si Si O Si Si O O Si Si O Si O O O O O Si Si O O O O O O O O O O O Si O Si O O O Si O O O Si O O O O O O O O Si Si O O O O O O O O Hf Hf O Hf Hf O O Hf O O Hf Hf O O O Hf O O O O O O O Hf O O Hf Hf Hf Hf O O Hf Hf O O O Hf Hf O O O O O O Hf O O Hf Hf O O O O Hf O O Hf O O O Hf O Hf O Sr O Ti Ti O Ti Sr Ti O O Ti O O O O O Ti O O O O O", "tags": "0101000101110111110101010110000011101111000110111011010110100001100110101222221122222221122112121212111111122221122122211121221212122111112211111111111111111111111111", "positions_angstrom": [[0.085, 1.847, 6.315], [1.287, 6.656, 9.758], [5.733, 1.923, 8.978], [0.447, 0.858, 10.378], [9.48, 2.924, 5.684], [9.494, 8.159, 6.255], [8.336, 3.964, 6.311], [1.578, 7.875, 12.55], [6.788, 7.422, 6.025], [2.914, 4.263, 10.918], [6.842, 1.492, 10.081], [4.775, 0.018, 13.33], [6.843, 3.628, 5.736], [5.091, 9.176, 14.175], [3.782, 8.983, 10.983], [3.816, 5.02, 11.945], [3.136, 8.011, 12.122], [2.518, 9.739, 10.235], [8.656, 5.58, 6.206], [8.471, 6.111, 13.296], [0.212, 9.227, 6.606], [0.488, 2.313, 11.146], [4.4, 2.756, 8.583], [10.008, 0.334, 14.754], [8.275, 7.118, 6.687], [8.871, 7.135, 9.683], [1.83, 5.265, 10.261], [4.267, 8.167, 5.244], [3.259, 9.254, 5.994], [3.869, 7.798, 8.362], [1.657, 8.867, 5.883], [5.261, 3.991, 5.997], [8.287, 2.38, 12.936], [8.038, 6.257, 10.737], [1.124, 6.613, 13.399], [4.216, 2.88, 5.372], [5.964, 3.555, 13.714], [9.941, 9.572, 13.76], [7.406, 6.634, 12.236], [3.722, 3.492, 9.784], [1.594, 2.156, 5.766], [10.28, 0.24, 6.119], [2.362, 7.375, 8.79], [4.573, 8.155, 9.801], [3.514, 9.013, 16.137], [8.092, 7.309, 8.307], [8.292, 1.658, 9.388], [2.007, 2.985, 11.455], [6.382, 2.468, 11.278], [3.715, 9.208, 7.564], [6.696, 2.374, 12.87], [7.181, 8.246, 12.063], [5.203, 6.975, 5.923], [5.986, 6.064, 12.69], [8.313, 3.641, 7.891], [9.034, 10.033, 12.463], [8.027, 9.421, 11.38], [0.012, 2.103, 7.917], [0.945, 7.766, 10.966], [4.516, 6.73, 7.363], [3.172, 1.799, 6.043], [5.078, 5.465, 5.297], [3.427, 1.845, 7.654], [10.287, 6.476, 9.198], [10.114, 3.279, 10.148], [3.462, 0.288, 5.487], [4.916, 3.97, 7.609], [6.07, 0.97, 13.417], [7.048, -0.044, 10.623], [9.313, 2.744, 8.785], [4.54, 8.09, 15.278], [0.502, 9.185, 8.225], [0.828, 9.338, 19.901], [4.728, 4.005, 21.814], [2.252, 2.25, 23.572], [5.061, 5.755, 23.626], [10.31, 2.248, 23.627], [2.252, 5.752, 23.573], [3.367, 9.272, 19.81], [9.866, 5.932, 18.101], [3.618, 9.252, 22.099], [7.5, 9.253, 23.571], [6.206, 7.501, 23.201], [0.954, 3.997, 23.202], [4.728, 0.503, 21.815], [2.2, 7.502, 21.613], [0.953, 7.498, 23.2], [4.632, 10.094, 11.746], [8.576, 9.267, 20.006], [0.956, 0.498, 23.202], [8.869, 9.251, 22.099], [7.966, 2.763, 15.583], [6.2, 5.895, 19.047], [9.98, 0.499, 21.814], [4.716, 2.194, 18.144], [7.451, 7.498, 21.614], [1.306, 2.299, 15.036], [2.252, 9.25, 23.572], [8.7, 0.573, 18.132], [7.502, 5.754, 23.573], [0.857, 3.491, 17.833], [6.156, 3.822, 17.654], [7.389, 3.98, 19.399], [8.657, 7.606, 18.037], [3.363, 2.276, 19.845], [2.102, 7.416, 19.476], [2.128, 4.02, 19.456], [3.617, 5.754, 22.099], [6.203, 0.501, 23.201], [5.06, 9.251, 23.626], [7.498, 2.25, 23.571], [4.481, 9.283, 18.027], [9.951, 9.33, 18.484], [10.311, 5.749, 23.624], [2.2, 4.001, 21.616], [0.714, 7.758, 17.966], [8.867, 2.248, 22.1], [8.868, 5.749, 22.099], [5.058, 2.254, 23.627], [4.931, 2.181, 16.093], [6.085, 8.973, 19.312], [8.928, 4.0, 18.123], [9.978, 3.997, 21.815], [8.637, 2.299, 19.955], [3.618, 2.253, 22.099], [7.45, 0.5, 21.615], [3.518, 4.196, 17.858], [6.203, 4.002, 23.202], [9.575, 2.45, 14.419], [7.448, 4.003, 21.616], [8.603, 5.762, 19.959], [2.201, 0.503, 21.614], [9.979, 7.5, 21.812], [7.354, 7.484, 19.56], [10.279, 4.331, 14.228], [3.264, 5.687, 20.059], [7.208, 0.479, 19.421], [6.144, 2.286, 19.632], [4.729, 7.503, 21.812], [10.31, 9.249, 23.626], [1.994, 0.521, 19.52], [5.265, 5.014, 15.6], [4.906, 5.743, 17.53], [5.782, 0.441, 17.954], [1.846, 4.555, 15.864], [0.334, 1.998, 12.708], [10.056, 2.271, 18.558], [2.27, 2.357, 13.545], [10.241, 5.975, 16.151], [9.977, 6.196, 14.336], [1.821, 0.103, 15.863], [6.215, 3.333, 15.736], [3.93, 6.782, 14.497], [3.197, 3.792, 13.981], [0.756, 9.652, 9.971], [0.606, 0.56, 17.961], [3.607, 7.257, 18.121], [0.865, 5.683, 19.401], [9.632, 8.169, 14.442], [9.083, 8.692, 10.27], [4.686, 5.218, 13.656], [0.98, 9.307, 13.059], [3.374, 0.817, 13.704], [5.529, 7.615, 16.513], [0.763, 2.221, 19.927], [3.278, 0.543, 17.906]]}, "run_times": ["melt and quench of 2 cells with the learned potential PET-MAD, 64 runs (166 atoms): 2,059 to 6,243 s each on 4 vCPUs (AMD EPYC, Intel Xeon).", "r²SCAN relaxation, 128 runs (166 atoms): 95 to 902 s each on 16 vCPUs (AMD EPYC, Intel Xeon).", "HSE06 single point, 4 runs (166 atoms): 474 to 616 s each on 16 vCPUs (AMD EPYC)."]}